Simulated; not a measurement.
{"formula": "Mo0.25Nb0.75Se2", "space_group": "R3m", "property": "random alloy", "of": {"alloy": "Mo1-xNbxSe2", "x": 0.75}, "method": {"name": "r²SCAN+rVV10 on a special quasirandom cell of 60 atoms, at 0 K and without the entropy of mixing", "program": "The DFT code, and icet 4.0 for the arrangement", "known_error": "We have no test on such alloys, and in our tests on eight alloys of two metals, the mixing energy missed the measured or fitted one by 17 meV per atom on average, and by 48 in Cu–Au."}, "notes": ["In our tests on metals, r²SCAN made strong magnets' moments 14% too large on average, and gave moments to many that have no magnetic order, which can also shift a mixing energy.", "Without a U, r²SCAN's gap in a compound with moments on an open d shell can be several times too narrow, or missing.", "The distances are means over each shared site's 6 nearest atoms.", "The formation energy is relative to bcc Mo, bcc Nb and trigonal Se."], "structure": {"cell": {"a": 3.431, "c": 19.283}, "sites": [[{"Mo": 0.25, "Nb": 0.75}, "3a", 0, 0, 0], ["Se", "3a", 0, 0, 0.2474], ["Se", "3a", 0, 0, 0.4196]], "relaxed_in": "r²SCAN+rVV10", "starting_structure": "one between the relaxed MoSe2 and NbSe2, both begun in the structure of MoSe2, which is a calculated one from the Open Quantum Materials Database"}, "values": {"mixing_energy_meV_per_atom": 9.8, "interaction_parameter_eV_per_shared_site": 0.157, "formation_energy_eV_per_atom": -0.934, "net_spin_moment_μB_per_atom": 0.08, "mean_sizes_of_spin_moments_in_atomic_spheres_μB": {"Mo": 0.28, "Nb": 0.27}, "density_g_per_cm3": 6.38, "volume_Å3_per_atom": 21.85, "volume_above_vegards_law_percent": -0.8, "mean_nearest_neighbour_distances_Å": {"Mo–Se": 2.55, "Nb–Se": 2.6}}, "ground_state": {"method": "r²SCAN+rVV10", "program": "dft", "energy_above_hull_meV_per_atom": 10}, "notes_on_the_results": {"notes": ["The cell has no gap in r²SCAN+rVV10, so HSE06 wasn't run.", "By a learned potential, NbSe2 would distort in this structure and gain 1 meV per atom. Its energy and volume leave that out, while the alloy's cell was free to distort, so the mixing energy may be too low, and the departure from Vegard's law may be the distortion's.", "The mixing energy takes the end members on the cell's own k-points, and would be 9.8 meV per atom with them on their usual meshes. In our tests on small cells of metals, the k-points left errors of up to 4 meV per atom in the mixing energy.", "The cell's spins were started in the ferromagnetic order that was found for NbSe2. No other start was tried, so a lower state may exist, and a real alloy's spins may be disordered. The mixing energy is taken from each end member's own lowest state, which for MoSe2 has no moments.", "Of its spins, 2 of the 4 on Mo and 1 of the 11 on Nb ended against the net moment, and 1 of the 11 on Nb had turned over.", "The structure is the supercell's average, in MoSe2's symmetry, and the atoms lie up to 0.11 Å from its sites. A learned potential took the relaxation's first steps, and DFT finished it.", "Another structure of this formula, one from the Materials Project in space group Pm, lies 2 meV per atom above the crystal, which counts as a tie, and has nearly the same volume."]}, "run_times": {"this_property": ["r²SCAN+rVV10 single point, 10 runs: from 5 s (3 atoms, 196 k-points, spin-polarised) to 60 s (3 atoms, 1,800 k-points, spin-polarised) on 4 vCPUs (AMD EPYC), summing to 2.8 min.", "r²SCAN+rVV10 single point, 6 runs (spin-polarised, light settings): from 9 s (6 atoms, 250 k-points) to 25 s (12 atoms, 400 k-points) on 16 vCPUs (AMD EPYC), summing to 90 s.", "r²SCAN+rVV10 single point (60 atoms, 90 k-points, spin-polarised): 5.2 min on 32 vCPUs (AMD EPYC).", "r²SCAN+rVV10 relaxation, 4 runs (3 atoms): from 3 s (196 k-points, 2 steps) to 23 s (578 k-points, spin-polarised, 7 steps) on 4 vCPUs (AMD EPYC), summing to 38 s.", "r²SCAN+rVV10 relaxation, 5 runs (spin-polarised): from 28 s (3 atoms, 3,200 k-points, 4 steps) to 19 min (60 atoms, 36 k-points, 8 steps) on 16 vCPUs (AMD EPYC), summing to 22 min.", "r²SCAN+rVV10 single point with band energies, 3 runs (3 atoms, 196 k-points): from 3 s (bands at 19 k-points) to 5 s (bands at 112 k-points) on 4 vCPUs (AMD EPYC), summing to 11 s.", "r²SCAN+rVV10 single point with band energies, 3 runs (3 atoms, 3,200 k-points, spin-polarised): from 16 s (bands at 11 k-points) to 18 s (bands at 32 k-points) on 16 vCPUs (AMD EPYC), summing to 51 s.", "The learned potential PET-MAD, first guess at the structure, which DFT may not use (3 atoms): 11 s on 4 vCPUs (AMD EPYC).", "The learned potential PET-OMat, relaxations of the shaken end members, with the choice of their supercell (60 atoms): 98 s on 4 vCPUs (AMD EPYC).", "icet and the learned potential PET-OMat, search for a special quasirandom structure, and its relaxation to start DFT from (60 atoms): 91 s on 4 vCPUs (AMD EPYC).", "r²SCAN+rVV10 relaxation, unconverged (60 atoms, 36 k-points, spin-polarised, 6 steps): 19 min on 16 vCPUs (AMD EPYC).", "Together these used 15 vCPU-hours.", "Its runs, timed or not, include those on its pure end members."]}}